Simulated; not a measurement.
{"formula": "MgTi2Rh3", "space_group": "P4/mmm", "property": "electric field gradients and quadrupole couplings", "method": {"name": "r²SCAN", "program": "dft", "known_error": "In our tests on 74 crystals, 83 quadrupole couplings of various elements lay typically 10% from the measured ones, and within 25% four times in five, though small ones can be far off."}, "notes": ["The gradients are for atoms at rest. Vzz is the tensor's principal value of largest size. A coupling is the size of eQVzz/h, for the isotope's tabulated quadrupole moment Q (Stone, IAEA, INDC(NDS)-0833, 2021). A site's number counts its element's sites in the structure's order."], "caution": "Some of these results are doubtful; see the notes after them.", "values": {"sites": {"Mg": {"Vzz_1e21_V_per_m2": -0.07, "asymmetry": 0.0, "isotope": "25Mg", "quadrupole_coupling_size_MHz": 0.332, "highest_NQR_line_MHz": 0.1}, "Ti": {"Vzz_1e21_V_per_m2": 1.13, "asymmetry": 0.0, "Vzz_axis": "along c", "isotope": "49Ti", "quadrupole_coupling_size_MHz": 6.74, "highest_NQR_line_MHz": 1.44}, "Rh1": {"Vzz_1e21_V_per_m2": -3.37, "asymmetry": 0.0}, "Rh2": {"Vzz_1e21_V_per_m2": -2.37, "asymmetry": 0.0}}}, "structure": {"cell": {"a": 3.108, "c": 9.207}, "sites": [["Mg", "1a", 0, 0, 0], ["Ti", "2g", 0, 0, 0.3307], ["Rh", "1d", 0.5, 0.5, 0.5], ["Rh", "2h", 0.5, 0.5, 0.1811]], "relaxed_in": "r²SCAN", "starting_structure": "a calculated one from the Open Quantum Materials Database"}, "ground_state": {"method": "r²SCAN", "program": "dft", "energy_above_hull_meV_per_atom": 6, "magnetic_order": "none"}, "notes_on_the_results": {"notes": ["At Mg, Rh1 and Rh2, a coarser mesh of k-points may change the gradient by up to a quarter, or by 0.04 × 10²¹ V/m² where it is small."]}, "run_times": {"this_property": ["r²SCAN single point with electric field gradients (6 atoms, 4,332 k-points): 15 s on 16 vCPUs (AMD EPYC).", "r²SCAN single point with electric field gradients (6 atoms, 2,000 k-points): 21 s on 4 vCPUs (AMD EPYC).", "Together these used 5.4 vCPU-minutes."]}}